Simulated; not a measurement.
{"formula": "Y3Ag4ScS8", "space_group": "R-3m", "property": "electric field gradients and quadrupole couplings", "method": {"name": "r²SCAN+rVV10", "program": "dft", "known_error": "In our tests on 74 crystals, 83 quadrupole couplings of various elements lay typically 10% from the measured ones, and within 25% four times in five, though small ones can be far off."}, "notes": ["The gradients are for atoms at rest. Vzz is the tensor's principal value of largest size. A coupling is the size of eQVzz/h, for the isotope's tabulated quadrupole moment Q (Stone, IAEA, INDC(NDS)-0833, 2021). A site's number counts its element's sites in the structure's order.", "The remaining notes are on the crystal's structure and ground state.", "r²SCAN+rVV10 puts Cu's and Ag's filled d levels too high, so such a compound's gap is typically 0.6 to 1.1 eV too narrow, and can close."], "structure": {"cell": {"a": 7.877, "c": 18.436}, "sites": [["Ag", "3a", 0, 0, 0], ["Ag", "9e", 0.5, 0, 0], ["Y", "9d", 0.5, 0, 0.5], ["Sc", "3b", 0, 0, 0.5], ["S", "6c", 0, 0, 0.2475], ["S", "18h", 0.1613, 0.8387, 0.579]], "relaxed_in": "r²SCAN+rVV10", "starting_structure": "a calculated one from the Alexandria database"}, "values": {"sites": {"Ag1": {"Vzz_1e21_V_per_m2": 0.45, "asymmetry": 0.0}, "Ag2": {"Vzz_1e21_V_per_m2": -1.01, "asymmetry": 0.33}, "Y": {"Vzz_1e21_V_per_m2": 2.91, "asymmetry": 0.08}, "Sc": {"Vzz_1e21_V_per_m2": 0.66, "asymmetry": 0.0, "Vzz_axis": "along c", "isotope": "45Sc", "quadrupole_coupling_size_MHz": 3.52, "highest_NQR_line_MHz": 0.754}, "S1": {"Vzz_1e21_V_per_m2": -0.22, "asymmetry": 0.0, "isotope": "33S", "quadrupole_coupling_size_MHz": 0.373, "highest_NQR_line_MHz": 0.187}, "S2": {"Vzz_1e21_V_per_m2": 1.93, "asymmetry": 0.25, "isotope": "33S", "quadrupole_coupling_size_MHz": 3.24, "highest_NQR_line_MHz": 1.63}}}, "ground_state": {"method": "r²SCAN+rVV10", "program": "dft", "energy_above_hull_meV_per_atom": 38, "magnetic_order": "none"}, "notes_on_the_results": {"notes": ["The remaining notes are on the crystal's structure and ground state.", "The crystal's relaxation began in space group C2/m with 16 atoms in the primitive cell, and ended within 0.03 Å of the higher symmetry of space group R-3m."]}, "run_times": {"this_property": ["r²SCAN+rVV10 single point with electric field gradients (16 atoms, 5×5×5 k-mesh): 18 s on 4 vCPUs (AMD EPYC)."]}}